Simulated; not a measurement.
{"formula": "AlNbO4", "space_group": "C2/m", "property": "vacancy", "of": {"defect": "Nb vacancy", "charge": 0}, "method": {"name": "r²SCAN supercell, relaxed in a fixed cell", "program": "dft", "known_error": "In 25 pure metals the vacancy's energy was 0.3 eV from the measured one on average and up to 1.1 eV off, and five vacancies other than O's in compounds with a gap were 0.2 to 1.1 eV too low; no alloy or metallic compound was checked, and of magnetic compounds only two oxides, whose O vacancies were 0.3 and 0.9 eV too high."}, "notes": ["It is in a supercell of 96 atoms that repeats every 10.0 Å.", "In the compound the chemical potential of Nb is at most its element's, and wherever it is lower, the vacancy costs less by as much.", "Only the neutral defect was calculated, though in a crystal with a gap a charged one may cost less.", "The remaining notes are on the crystal's structure and ground state.", "A crystal with this formula and space group has been made, but this one began from another, predicted structure, and needn't have the same arrangement of atoms.", "In a wide-gap oxide of Ti, V, Nb, Ta, Mo or W, the gap in r²SCAN is typically 0 to 15% below the measured edge of absorption, by our tests."], "caution": "Some of these results are doubtful; see the notes after them.", "structure": {"cell": {"a": 11.828, "b": 3.769, "c": 6.611, "beta": 105.91}, "sites": [["Al", "4i", 0.0994, 0, 0.1814], ["Nb", "4i", 0.1905, 0, 0.7521], ["O", "4i", 0.0624, 0, 0.8778], ["O", "4i", 0.1291, 0, 0.4748], ["O", "4i", 0.2659, 0, 0.1721], ["O", "4i", 0.3651, 0, 0.8056]], "relaxed_in": "r²SCAN", "starting_structure": "a calculated one from the Materials Project"}, "values": {"formation_energy_with_its_atom_put_in_its_element_eV": 13.1, "the_same_with_no_atom_moved_eV": 17.95, "element_as": "bcc Nb (space group Im-3m)", "change_of_net_moment_muB": 1.0}, "ground_state": {"method": "r²SCAN", "program": "dft", "energy_above_hull_meV_per_atom": 51, "magnetic_order": "none"}, "notes_on_the_results": {"notes": ["Those differ slightly, which adds to the error of any difference between the runs, and can by itself fail a check.", "Relaxing moves the nearest atoms: 5 O by between 0.95 Å inwards and 0.24 Å outwards. That counts only the distance from the site, and the whole move is up to 2.98 Å. The distances that shorten by 0.4 Å or more, to under 3.6 Å, are 1 O–O from 3.04 to 1.24 Å, 1 O–O from 3.74 to 1.54 Å, 1 Al–O from 5.52 to 2.85 Å, 2 Nb–O from 4.22 to 3.56 Å, 1 Al–O from 4.51 to 3.22 Å, 1 O–O from 2.98 to 2.30 Å and 8 more, which may include new bonds.", "The crystal's gap in r²SCAN is 3.55 eV, and the vacancy leaves 1.0 electrons in it, about 0.3 eV above the valence band, and 1.0 empty states in it, about 2.6 eV above the valence band. Further filled levels lie up to about 0.1 eV above the valence band.", "A learned potential (PET-OMat) gave DFT its first guess. It also pushed the atoms around this vacancy to look for other minima, and the lowest that it reached in that way led DFT to a higher form. Ten further starting structures for DFT had a new bond or two between the vacancy's anions, or one anion moved into the empty site. One of the second kind gave the lowest form. Also relaxed: the same site from a pushed guess, 0.28 eV higher (its largest move is O's 2.11 Å, its shortest new contact is O–O at 1.21 Å and its highest filled level lies about 0.6 eV above the valence band); the same site from a starting structure with bonded anions, 0.65 eV higher (its largest move is O's 1.38 Å, its shortest new contact is O–O at 1.20 Å and its highest filled level lies about 0.3 eV above the valence band); the same site from a starting structure with an anion in the empty site, 1.04 eV higher (its largest move is O's 2.54 Å, its shortest new contact is O–O at 1.21 Å and its highest filled level lies about 0.3 eV above the valence band); the same site from a starting structure with bonded anions, 1.12 eV higher; the same site from a starting structure with bonded anions, 1.34 eV higher; the same site from a starting structure with an anion in the empty site, 1.63 eV higher; the same site from a starting structure with bonded anions, 1.72 eV higher; the same site from a starting structure with bonded anions, 1.90 eV higher; the same site from the undistorted crystal, 3.75 eV higher; the same site from a starting structure with bonded anions, 4.86 eV higher.", "The remaining notes are on the crystal's structure and ground state.", "The crystal lies 51 meV per atom above another structure of this formula, one from the Materials Project in space group C2/m too but with its atoms arranged differently."]}, "run_times": {"this_property": ["The learned potential PET-OMat, relaxations of a supercell with a vacancy (95 atoms, 1 defect position): 92 s on 16 vCPUs (Intel Xeon).", "r²SCAN relaxation in a fixed cell, 27 runs (9 k-points): from 48 s (95 atoms, 9 steps) to 4.7 min (95 atoms, spin-polarised, 12 steps) on 16 vCPUs (AMD EPYC), summing to 45 min.", "r²SCAN single point, 25 runs (95 atoms, spin-polarised): from 37 s to 2.2 min (both of those: 9 k-points) on 16 vCPUs (AMD EPYC), summing to 24 min.", "r²SCAN single point, 2 runs (12 atoms): 11 s (144 k-points) and 14 s (72 k-points) on 4 vCPUs (AMD EPYC).", "r²SCAN single point, 2 runs (95 atoms, 9 k-points, spin-polarised): 2.8 to 3.8 min each on 16 vCPUs (AMD EPYC).", "Together these used 21 vCPU-hours.", "Its runs, timed or not, include those on the perfect crystal, but not any shared ones behind its element's energy."]}}